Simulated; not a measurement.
{"formula": "ScVFe2", "space_group": "P4/mmm", "property": "plasma frequency and Fermi velocity", "method": {"name": "r²SCAN", "program": "The DFT code and BoltzTraP2 26.3.1", "known_error": "In our tests on 28 metals, its plasma frequencies missed the measured ones by 13% in the median and were mostly too high, most of all in the magnets Fe and FeSn, at 1.7 and 2.6 times the measured."}, "notes": ["BoltzTraP2 interpolated the bands from 312 irreducible k-points. The sums over the Fermi surface are at 300 K, without spin–orbit coupling. The plasma frequency is Drude's, unscreened. All electrons are taken to have one mean free path λ, which isn't calculated. Correlations that make electrons heavier are left out.", "These are the figures of the magnetic order that is given, and can change much with that order.", "The remaining notes are on the crystal's structure and ground state.", "r²SCAN puts the magnetic metals Cr, Fe and Co too low in energy beside many of their compounds, so one that has been made can seem unstable, most of all where that element is among its competing phases.", "r²SCAN can give a metal moments that are too large, or that the real one lacks, and can choose the wrong order."], "values": {"plasma_frequency_eV": 4.7, "rms_fermi_velocity_1e5_m_per_s": 3.93, "resistivity_times_mean_free_path_1e-16_ohm_m2": 9.87, "lowest_plasma_frequency_eV": 4.25, "highest_plasma_frequency_eV": 4.91, "resistivity_times_mean_free_path_along_best_axis_1e-16_ohm_m2": 8.79, "resistivity_times_mean_free_path_along_worst_axis_1e-16_ohm_m2": 13.1, "spin_polarisation_of_current_percent": 41}, "structure": {"cell": {"a": 3.019, "c": 6.39}, "sites": [["Sc", "1a", 0, 0, 0], ["V", "1b", 0, 0, 0.5], ["Fe", "2h", 0.5, 0.5, 0.2846]], "relaxed_in": "r²SCAN", "starting_structure": "a calculated one from the Alexandria database"}, "ground_state": {"method": "r²SCAN", "program": "dft", "energy_above_hull_meV_per_atom": 126, "magnetic_order": "ferrimagnetic"}, "notes_on_the_results": {"notes": ["The plasma frequency is 4.91 eV in the ab plane and 4.25 along c, with a root mean square of 4.70.", "The resistivity times λ is 8.79 × 10⁻¹⁶ Ω m² in the ab plane and 13.1 along c, with a harmonic mean of 9.87.", "The mean plasma frequency is 3.95 eV for the majority spin and 2.55 eV for the minority spin, which add in squares. In these sums the two spins have 0.28 and 0.51 states per eV and atom, with root-mean-square velocities of 5.54 and 2.65 × 10⁵ m/s. With one relaxation time, the current's spin polarisation is 41%, in favour of the majority spin."]}, "run_times": {"this_property": ["r²SCAN single point with band energies (4 atoms, 3,388 k-points, bands at 126 k-points, spin-polarised): 23 s on 4 vCPUs (AMD EPYC).", "r²SCAN single point with band energies, 2 runs (4 atoms, 3,388 k-points, spin-polarised): 8 s (bands at 320 k-points) and 20 s (bands at 312 k-points) on 16 vCPUs.", "BoltzTraP2, band interpolation and Boltzmann transport, 2 runs (4 atoms, 11 bands): 17 s (126 irreducible k-points) and 18 s (312 irreducible k-points) on 4 vCPUs (Intel Xeon).", "Together these used 11 vCPU-minutes."]}}